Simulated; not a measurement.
{"material": "Cu₃Au(111) on SnO₂-ended BaSnO₃(001) (cubic perovskite structure)", "family": "metal films on oxides and halides", "design": {"metal": "Cu3Au(111)", "substrate": "BaSnO3(001):SnO2"}, "interface": "Cu₃Au(111) on SnO₂-ended BaSnO₃(001) (cubic perovskite structure)", "metal_structure": "L1₂", "model": "A clean film on a clean face, at 0 K. It is strained to a common cell with at least six of its atoms to a layer, and never to a smaller one or a multiple of that, even where the two lattices match, so it usually meets the face at many different sites. The work of adhesion is the work to part them, or twice the metal's surface energy if that is less. The contact angle follows from it by the Young–Dupré equation.", "method": "r²SCAN+rVV10 with PAW at 450 eV, in the DFT code. The learned potential PET-MAD searched for the face's reconstruction and the film's placing, and DFT relaxed the lowest that it found, with the ceramic's lower half held and the film's outer layers rigid. There is no dipole correction. Each material's crystal and surface energy, and an insulator's band edges, were calculated once beforehand, and aren't among this design's timed runs.", "check_against_measurements": {"summary": "The work of adhesion was compared with published wetting, mostly read at second hand (Harding 1970, Ogino 1973, Li 1992, Gladkikh 2015, and others). Nearly all is of liquid drops, whose works were divided by 0.78, the median ratio of the liquids' measured tensions to the calculated surface energies. On 46 pairs, changes were 0.73 J/m² off, against 0.84 for predicting none, but changes of substrate alone were no better than predicting none, and Fe, Co and Ni on silica came out about 1 J/m² too low. So the least change is supported only for a change of metal. A single contact angle, fitted to all pairs, does better, at 0.60. Pairs that reacted in the laboratory were left out, though some are allowed here, such as Ti on MgO. The angle was not scored, and the height and the barrier are unchecked. Three pairs that were found later, on Y₂O₃ and BaTiO₃, were missed by 0.4 to 0.6 J/m², and leave those figures nearly as they are. Only 16 of the listed crystals were compared, so the rest are unchecked, as are films of Sb, Bi and compounds.", "properties": {"work of adhesion": {"bar": "missed, with an error in a change of 0.73 J/m² where at most 0.45 was allowed, and 73% of signs right where 80% were needed", "least_change_taken_as_resolved": "0.8 J/m²"}}, "failed": {"a work of adhesion's change between two substrates": "an error in a change of 0.68 J/m², against a bar of 0.45 and 0.60 for predicting no change"}}, "known_limit": "The work to part is the strained film's, while the metal's surface energy is the unstrained one. The contact angle, the cap on the work of adhesion and any interface energy therefore mix the two, and may be biased where the strain changes the film's area by over 5%, as it does in this cell. The size of that bias wasn't calculated.", "warnings": ["To fit the cell, the film is strained by over 7% in one direction, far more than a thick film would hold. The work to part is that strained film's, while the metal's surface energy, which sets the contact angle and caps the work of adhesion, is the unstrained one.", "A barrier below about 1 eV may be no barrier at all, since r²SCAN's Fermi level stops near its own conduction edge, which lies up to 0.8 eV below HSE06's.", "The film is perfectly ordered, and none of its elements is let gather at a face. Its contact angle is only formal."], "work_of_adhesion_J_per_m2": 1.48, "work_to_part_J_per_m2": 1.48, "work_to_part_before_sides_relax_J_per_m2": 1.82, "work_to_part_by_PET_MAD_J_per_m2": 1.05, "given_back_as_sides_relax_J_per_m2": {"film": 0.18, "ceramic": 0.16}, "contact_angle_degrees": 95, "metal_surface_energy_J_per_m2": 1.63, "ceramic_surface_energy_mean_of_both_faces_J_per_m2": 1.4, "first_layer_above_highest_ceramic_atom_angstrom": 2.07, "first_layer_to_nearest_ceramic_atom": {"Au–Ba": {"least_angstrom": 4.94, "mean_angstrom": 5.19, "film_atoms": 3, "film_atoms_near_the_least": 1, "near_means_within_angstrom": 0.35}, "Au–O": {"least_angstrom": 2.6, "mean_angstrom": 3.03, "film_atoms": 3, "film_atoms_near_the_least": 1, "near_means_within_angstrom": 0.35}, "Au–Sn": {"least_angstrom": 2.73, "mean_angstrom": 2.91, "film_atoms": 3, "film_atoms_near_the_least": 2, "near_means_within_angstrom": 0.35}, "Cu–Ba": {"least_angstrom": 4.37, "mean_angstrom": 4.71, "film_atoms": 9, "film_atoms_near_the_least": 6, "near_means_within_angstrom": 0.35}, "Cu–O": {"least_angstrom": 2.07, "mean_angstrom": 2.6, "film_atoms": 9, "film_atoms_near_the_least": 5, "near_means_within_angstrom": 0.35}, "Cu–Sn": {"least_angstrom": 2.87, "mean_angstrom": 3.14, "film_atoms": 9, "film_atoms_near_the_least": 7, "near_means_within_angstrom": 0.35}}, "in_the_top_angstrom_of_a_cell_of_the_bare_face": "2 O and 1 Sn", "area_angstrom2": 67.8, "film_principal_strains": [0.0449, -0.0951], "angle_as_laid_between_film_shortest_in_plane_bond_and_face_shortest_repeat_degrees": 0.0, "k_mesh": [4, 3, 1], "electron_barrier_with_HSE06_edges_eV": 0.22, "ceramic_HSE06_gap_on_its_mesh_eV": 2.64, "barrier_range_over_the_middle_atoms_eV": 0.49, "barrier_definition": "The bulk's HSE06 conduction edge, lined up on the electrostatic potential at the slab's middle atoms, less the slab's r²SCAN+rVV10 Fermi level. The range is the span of those atoms' line-ups. That span is between single sites of a thin, relaxed slab, and isn't the mean's error. In 173 test designs the innermost atoms alone moved the mean by at most about 0.25 eV.", "bulk_HSE06_and_r2SCAN_edges_seconds_on_16_CPUs": 5, "crystals": ["Cu₃Au is indexed in Pm-3m, with a = 3.716 Å, as DFT relaxed it. It started from the Crystallography Open Database's entry 9013496, which PET-MAD relaxed first."], "structure_relaxed_by_PET_MAD": {"cell_angstrom": [[-8.237, 0.0, 0.0], [-4.118, -8.237, 0.0], [0.0, 0.0, 26.263]], "elements": ["Ba", "Ba", "Ba", "Ba", "O", "O", "O", "O", "Sn", "Sn", "Sn", "Sn", "O", "O", "O", "O", "O", "O", "O", "O", "Ba", "Ba", "Ba", "Ba", "O", "O", "O", "O", "Sn", "Sn", "Sn", "Sn", "O", "O", "O", "O", "O", "O", "O", "O", "Cu", "Cu", "Cu", "Cu", "Cu", "Cu", "Cu", "Cu", "Cu", "Au", "Au", "Au", "Cu", "Cu", "Cu", "Cu", "Cu", "Cu", "Cu", "Cu", "Cu", "Au", "Au", "Au", "Cu", "Cu", "Cu", "Cu", "Cu", "Cu", "Cu", "Cu", "Cu", "Au", "Au", "Au", "Cu", "Cu", "Cu", "Cu", "Cu", "Cu", "Cu", "Cu", "Cu", "Au", "Au", "Au"], "positions_angstrom": [[-8.236, -4.119, 5.596], [-4.118, -4.119, 5.596], [-4.118, -0.0, 5.596], [-8.236, -0.0, 5.596], [-6.177, -2.059, 5.5], [-2.059, -2.059, 5.5], [-6.177, -6.177, 5.5], [-10.296, -6.177, 5.5], [-6.178, -2.059, 7.538], [-2.059, -2.059, 7.538], [-6.178, -6.178, 7.538], [-10.296, -6.178, 7.538], [-8.237, -2.059, 7.538], [-4.118, -2.059, 7.538], [-8.237, -6.178, 7.538], [-4.118, -6.178, 7.538], [-6.178, -4.118, 7.538], [-2.059, -4.118, 7.538], [-2.059, 0.0, 7.538], [-6.178, 0.0, 7.538], [-8.226, -4.118, 9.621], [-4.136, -4.118, 9.624], [-4.121, -0.001, 9.598], [-0.003, 0.001, 9.599], [-6.191, -2.08, 9.621], [-2.054, -2.151, 9.66], [-6.19, -6.155, 9.621], [-10.29, -6.083, 9.66], [-6.182, -2.043, 11.67], [-2.06, -2.022, 11.695], [-6.182, -6.191, 11.67], [-10.297, -6.213, 11.696], [-8.232, -2.106, 11.811], [-4.125, -2.146, 11.759], [-8.232, -6.127, 11.805], [-4.125, -6.091, 11.756], [-6.19, -4.117, 11.58], [-10.275, -4.118, 12.006], [-6.177, -8.223, 11.467], [-10.295, -8.249, 11.465], [-12.444, -5.623, 13.774], [-16.516, -8.255, 14.168], [-8.198, -2.61, 13.832], [-14.401, -6.874, 14.512], [-14.401, -1.377, 14.513], [-10.246, -4.126, 14.111], [-12.394, -8.234, 14.16], [-12.444, -2.628, 13.774], [-16.436, -5.641, 13.831], [-14.461, -4.127, 14.211], [-10.341, -6.849, 14.37], [-10.341, -1.399, 14.37], [-14.294, -2.871, 16.544], [-10.191, -5.472, 16.543], [-14.301, -8.299, 16.565], [-16.46, -4.124, 15.916], [-12.289, -6.832, 16.274], [-12.29, -1.417, 16.277], [-14.292, -5.378, 16.544], [-18.416, -8.186, 16.564], [-10.19, -2.776, 16.543], [-8.083, -1.428, 16.368], [-12.187, -4.123, 15.955], [-16.319, -6.816, 16.368], [-15.756, -5.496, 18.617], [-11.637, -8.241, 18.617], [-11.637, -2.75, 18.617], [-13.696, -4.123, 18.617], [-17.815, -6.869, 18.617], [-9.578, -1.378, 18.617], [-15.756, -2.75, 18.617], [-11.637, -5.496, 18.617], [-15.756, -8.241, 18.617], [-13.696, -6.869, 18.617], [-13.696, -1.378, 18.617], [-9.578, -4.123, 18.617], [-13.01, -5.496, 20.763], [-17.128, -8.241, 20.763], [-8.892, -2.75, 20.763], [-15.069, -6.869, 20.763], [-15.069, -1.378, 20.763], [-10.951, -4.123, 20.763], [-13.01, -8.241, 20.763], [-13.01, -2.75, 20.763], [-17.128, -5.496, 20.763], [-15.069, -4.123, 20.763], [-10.951, -6.869, 20.763], [-10.951, -1.378, 20.763]]}, "structure_relaxed_by_DFT": {"cell_angstrom": [[-8.237, 0.0, 0.0], [-4.118, -8.237, 0.0], [0.0, 0.0, 26.263]], "elements": ["Ba", "Ba", "Ba", "Ba", "O", "O", "O", "O", "Sn", "Sn", "Sn", "Sn", "O", "O", "O", "O", "O", "O", "O", "O", "Ba", "Ba", "Ba", "Ba", "O", "O", "O", "O", "Sn", "Sn", "Sn", "Sn", "O", "O", "O", "O", "O", "O", "O", "O", "Cu", "Cu", "Cu", "Cu", "Cu", "Cu", "Cu", "Cu", "Cu", "Au", "Au", "Au", "Cu", "Cu", "Cu", "Cu", "Cu", "Cu", "Cu", "Cu", "Cu", "Au", "Au", "Au", "Cu", "Cu", "Cu", "Cu", "Cu", "Cu", "Cu", "Cu", "Cu", "Au", "Au", "Au", "Cu", "Cu", "Cu", "Cu", "Cu", "Cu", "Cu", "Cu", "Cu", "Au", "Au", "Au"], "positions_angstrom": [[-8.236, -4.119, 5.596], [-4.118, -4.119, 5.596], [-4.118, -0.0, 5.596], [-8.236, -0.0, 5.596], [-6.177, -2.059, 5.5], [-2.059, -2.059, 5.5], [-6.177, -6.177, 5.5], [-10.296, -6.177, 5.5], [-6.178, -2.059, 7.538], [-2.059, -2.059, 7.538], [-6.178, -6.178, 7.538], [-10.296, -6.178, 7.538], [-8.237, -2.059, 7.538], [-4.118, -2.059, 7.538], [-8.237, -6.178, 7.538], [-4.118, -6.178, 7.538], [-6.178, -4.118, 7.538], [-2.059, -4.118, 7.538], [-2.059, 0.0, 7.538], [-6.178, 0.0, 7.538], [-8.22, -4.119, 9.641], [-4.133, -4.118, 9.634], [-4.115, -0.0, 9.599], [0.003, -0.0, 9.599], [-6.184, -2.094, 9.603], [-2.048, -2.166, 9.639], [-6.184, -6.144, 9.603], [-10.284, -6.071, 9.639], [-6.174, -2.039, 11.656], [-2.055, -2.014, 11.677], [-6.174, -6.198, 11.656], [-10.292, -6.224, 11.676], [-8.226, -2.114, 11.764], [-4.117, -2.152, 11.716], [-8.225, -6.124, 11.763], [-4.117, -6.086, 11.716], [-6.187, -4.119, 11.569], [-10.269, -4.119, 12.024], [-6.17, -8.222, 11.408], [-10.289, -8.252, 11.406], [-12.465, -5.618, 13.738], [-16.54, -8.25, 14.111], [-8.227, -2.608, 13.782], [-14.432, -6.866, 14.448], [-14.43, -1.369, 14.449], [-10.266, -4.118, 14.097], [-12.422, -8.222, 14.113], [-12.464, -2.619, 13.739], [-16.466, -5.626, 13.78], [-14.484, -4.118, 14.171], [-10.365, -6.85, 14.332], [-10.365, -1.386, 14.331], [-14.317, -2.865, 16.483], [-10.209, -5.465, 16.482], [-14.319, -8.292, 16.509], [-16.471, -4.119, 15.913], [-12.307, -6.826, 16.247], [-12.308, -1.409, 16.244], [-14.317, -5.372, 16.484], [-18.439, -8.182, 16.511], [-10.21, -2.771, 16.484], [-8.104, -1.424, 16.31], [-12.212, -4.118, 15.934], [-16.34, -6.815, 16.31], [-15.751, -5.5, 18.551], [-11.633, -8.245, 18.551], [-11.633, -2.754, 18.551], [-13.692, -4.127, 18.551], [-17.81, -6.873, 18.551], [-9.574, -1.382, 18.551], [-15.751, -2.754, 18.551], [-11.633, -5.5, 18.551], [-15.751, -8.245, 18.551], [-13.692, -6.873, 18.551], [-13.692, -1.382, 18.551], [-9.574, -4.127, 18.551], [-13.005, -5.5, 20.697], [-17.124, -8.245, 20.697], [-8.887, -2.754, 20.697], [-15.065, -6.873, 20.697], [-15.065, -1.382, 20.697], [-10.946, -4.127, 20.697], [-13.005, -8.245, 20.697], [-13.005, -2.754, 20.697], [-17.124, -5.5, 20.697], [-15.065, -4.127, 20.697], [-10.946, -6.873, 20.697], [-10.946, -1.382, 20.697]]}, "notes_on_the_results": {"warnings": ["The ceramic's top, from which the height is taken, is at its highest O, and 0.37 Å above the bare face's. Of the atoms in its outer 1 Å, 3 of 8 O have risen by 0.11 to 0.37 Å and 2 of 8 O have sunk by 0.24 to 0.25 Å. The rest have kept their heights within 0.1 Å."]}, "run_times": ["search of a film's placings with PET-MAD (88 atoms): 115 s on 16 vCPUs (AMD EPYC).", "r²SCAN+rVV10 relaxation of a slab, 5 runs (40 to 88 atoms): 93 to 639 s each on 16 vCPUs (AMD EPYC, Intel Xeon).", "r²SCAN+rVV10 levels of a slab (88 atoms): 74 s on 16 vCPUs (AMD EPYC)."]}